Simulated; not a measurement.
{"material": "amorphous Ta₅₃Si₂₅Sr₂₂ oxide", "family": "amorphous high-κ oxides", "design": {"base": "Ta", "second": "Sr", "second_percent": 22, "third": "Si", "third_percent": 25, "fourth": null, "fourth_percent": 0, "nitrogen": 0}, "nominal_atomic_percent": {"O": 67.16, "Si": 8.21, "Sr": 7.22, "Ta": 17.41}, "method": "One cell of this glass, which learned potentials quenched from the melt and DFT then relaxed. One cell's values scatter about the glass's. Springs kept the hot anions from pairing. So fast a quench leaves more disorder than a real glass has, and the composition may really crystallise or unmix. VASP then calculated the cells in r²SCAN+rVV10 at one k-point, without spin. A cell counts as relaxed if no force is over 0.15 eV/Å. A learned potential proposes how the ions follow a strain or a field, and directions in which it slides are pinned. That can leave one cell's modulus a fifth too high. The moduli are Voigt's averages, an upper bound. Neighbours are counted within 1.32 times the cation's usual distance to its three nearest anions, and their means are over the cations. The mean bond length averages each kind of bond's median. The formation energy is from the elements' crystals and molecules, whose runs had their own cutoff and k-meshes, with no correction. The electrons' responses are plain r²SCAN's. The spectrum is of independent electrons on a finer mesh, with the empty bands raised by HSE06's shift. Tauc's line is fitted where α is 30,000 to 200,000 per cm, and no gap is given where it ends well below the cells' lowest transitions. The index is at 633 nm, from ε∞ in a finite field, with that spectrum's dispersion.", "check_against_measurements": {"summary": "Against measurements on dense films and bulk glasses of oxides and oxynitrides, this method's mean error, and its root-mean-square error in a change, were: density 1% low and 5% (45 cases); Young's modulus 18% low and 21% (29 cases); index 1% high and 3% (34 cases); dielectric constant κ 3% low and 37% (76 cases); Tauc gap 13% low and 23% (31 cases, and 1 with no value). Over amorphous materials of all sorts, they were 1% high and 2% for 50 bond lengths, and 1% high and 13% for 53 coordination numbers. No formation energy or thermal conductivity was compared.", "properties": {"density": {"bar": "met", "least_change_taken_as_resolved": "12%"}, "Young's modulus": {"bar": "missed, with an error in a change of 21% (23% among films), against a bar of 11% and 64% for predicting no change", "least_change_taken_as_resolved": "26%"}, "refractive index": {"bar": "missed, with an error in a change of 4.1% among films, against a bar of 3.5% and 19% for predicting no change", "least_change_taken_as_resolved": "7%"}, "dielectric constant κ": {"bar": "missed, with an error in a change of 37% (45% among films), against a bar of 15% and 90% for predicting no change", "least_change_taken_as_resolved": "57%"}, "Tauc gap": {"bar": "missed, with an error in a change of 23%, against a bar of 9% and 39% for predicting no change", "least_change_taken_as_resolved": "26%"}, "mean bond length": {"bar": "missed, with an error in a change of 2.7% among films, against a bar of 2% and 22% for predicting no change", "least_change_taken_as_resolved": "4%"}, "mean coordination number": {"bar": "missed, with an error in a change of 13% (15% among films), against a bar of 10% and 69% for predicting no change", "least_change_taken_as_resolved": "17%"}}}, "atoms_in_the_cell": {"O": 69, "Si": 8, "Sr": 8, "Ta": 18}, "density_g_per_cm3": 5.946, "youngs_modulus_gpa": 70.295, "mean_coordination": 5.559, "mean_bond_length_angstrom": 2.101, "formation_energy_ev_per_atom": -3.103, "static_dielectric_constant": 12.548, "refractive_index": 1.882, "tauc_gap_ev": 4.869, "bulk_modulus_gpa": 47.164, "shear_modulus_gpa": 28.082, "electronic_dielectric_constant": 3.433, "hse06_gap_between_levels_at_gamma_ev": 4.842, "failures": [], "structure_from_the_learned_potential": {"cubic_cell_side_angstrom": 11.458, "positions_angstrom": {"O": [[0.16, 0.738, 0.076], [1.788, 10.764, 5.133], [1.613, 10.986, 8.064], [1.191, 4.641, 9.401], [11.0, 6.391, 11.412], [5.085, 10.377, 9.606], [4.125, 8.174, 10.955], [3.386, 6.031, 8.765], [6.403, 2.388, 1.524], [9.491, 8.175, 10.121], [10.709, 10.606, 7.821], [3.394, 4.163, 2.379], [4.441, 6.443, 1.904], [4.671, 11.249, 3.589], [0.045, 4.644, 5.568], [3.462, 1.565, 7.838], [9.651, 0.11, 2.371], [7.529, 10.902, 3.841], [2.114, 7.397, 1.929], [2.72, 5.758, 11.248], [2.465, 8.445, 7.721], [1.072, 4.03, 0.702], [5.297, 3.156, 4.405], [9.42, 7.932, 4.28], [11.317, 8.234, 6.695], [10.922, 9.31, 2.692], [5.573, 5.522, 10.88], [9.873, 10.517, 5.247], [1.67, 3.45, 7.145], [7.029, 6.666, 1.522], [8.167, 2.591, 8.894], [9.035, 3.134, 5.032], [10.047, 5.993, 8.833], [3.213, 1.615, 2.584], [10.218, 2.892, 1.441], [2.911, 1.488, 5.076], [6.846, 8.019, 10.517], [7.699, 7.87, 8.069], [11.409, 2.225, 3.629], [4.194, 10.733, 6.462], [7.422, 5.991, 4.19], [2.936, 10.89, 0.064], [5.454, 3.646, 7.943], [7.444, 0.929, 10.923], [1.13, 1.938, 9.312], [5.774, 11.257, 1.038], [5.291, 8.961, 1.477], [6.172, 1.059, 8.341], [3.473, 3.575, 9.86], [4.675, 7.278, 6.999], [1.117, 0.216, 2.442], [10.743, 3.381, 8.089], [7.961, 8.906, 2.473], [2.016, 6.13, 6.63], [3.061, 7.207, 4.422], [0.373, 9.957, 10.021], [5.413, 8.73, 3.941], [7.9, 10.149, 9.272], [2.813, 9.616, 2.831], [4.972, 1.677, 10.813], [0.51, 5.526, 2.491], [9.521, 4.334, 10.847], [9.818, 0.778, 9.582], [8.498, 0.45, 7.12], [2.544, 4.246, 4.871], [0.511, 7.604, 9.332], [8.085, 4.855, 7.665], [9.435, 5.601, 2.204], [10.888, 1.27, 6.296]], "Si": [[9.943, 11.389, 6.601], [8.024, 8.534, 9.511], [6.187, 1.304, 0.434], [3.178, 7.003, 7.439], [1.613, 4.689, 6.08], [2.728, 5.019, 9.831], [0.848, 3.326, 8.543], [10.614, 6.987, 9.964]], "Sr": [[2.598, 1.965, 0.253], [1.094, 9.396, 0.847], [6.018, 5.936, 8.506], [5.784, 9.441, 7.485], [6.164, 4.472, 2.4], [9.208, 6.768, 6.535], [7.071, 2.669, 6.384], [0.636, 7.691, 4.197]], "Ta": [[2.73, 0.208, 6.642], [3.86, 7.941, 3.021], [10.984, 1.225, 1.88], [9.347, 9.847, 3.506], [2.228, 5.496, 1.598], [6.072, 10.219, 2.914], [8.301, 6.932, 2.943], [4.75, 2.301, 8.927], [7.906, 0.629, 9.133], [9.232, 4.143, 8.981], [0.696, 9.044, 8.096], [2.675, 11.382, 3.539], [10.76, 2.842, 5.225], [10.717, 4.736, 1.015], [0.101, 0.272, 9.573], [5.588, 7.105, 0.276], [4.539, 10.034, 11.27], [3.573, 2.952, 3.924]]}}, "structure_relaxed_by_dft": {"cubic_cell_side_angstrom": 11.387, "positions_angstrom": {"O": [[0.122, 0.805, 0.086], [1.665, 10.717, 5.148], [1.558, 10.931, 8.108], [1.23, 4.645, 9.227], [10.92, 6.402, 0.055], [5.044, 10.32, 9.489], [4.042, 8.118, 10.85], [3.443, 6.043, 8.707], [6.479, 2.307, 1.524], [9.386, 8.17, 10.151], [10.603, 10.507, 7.796], [3.422, 4.07, 2.305], [4.397, 6.357, 1.858], [4.595, 11.159, 3.588], [0.073, 4.766, 5.454], [3.428, 1.549, 7.816], [9.549, 0.114, 2.382], [7.431, 10.832, 3.908], [2.113, 7.342, 1.876], [2.725, 5.704, 11.155], [2.428, 8.433, 7.706], [1.066, 3.997, 0.662], [5.323, 3.071, 4.314], [9.239, 7.919, 4.327], [11.227, 8.14, 6.666], [10.799, 9.186, 2.682], [5.606, 5.504, 10.715], [9.834, 10.509, 5.212], [1.534, 3.379, 6.962], [6.977, 6.623, 1.479], [7.887, 2.675, 9.081], [9.137, 3.05, 5.025], [9.847, 5.96, 8.907], [3.129, 1.56, 2.556], [10.119, 2.903, 1.597], [2.901, 1.463, 5.063], [6.753, 8.122, 10.507], [7.649, 7.793, 8.059], [0.105, 2.183, 3.653], [4.074, 10.616, 6.428], [7.295, 5.908, 4.146], [2.89, 10.829, 0.032], [5.403, 3.609, 7.732], [7.479, 0.765, 10.888], [1.136, 1.958, 9.249], [5.72, 11.157, 1.033], [5.18, 8.884, 1.48], [6.155, 1.009, 8.174], [3.517, 3.566, 9.762], [4.675, 7.331, 6.92], [1.061, 0.11, 2.41], [10.623, 3.362, 8.02], [7.848, 8.89, 2.449], [2.061, 6.103, 6.622], [3.014, 7.044, 4.378], [0.279, 9.888, 10.014], [5.373, 8.646, 3.939], [7.885, 10.124, 9.11], [2.735, 9.498, 2.916], [5.038, 1.679, 10.715], [0.575, 5.42, 2.536], [9.558, 4.243, 10.838], [9.785, 0.947, 9.408], [8.517, 0.592, 7.048], [2.6, 4.227, 4.822], [0.454, 7.527, 9.3], [8.082, 4.738, 7.53], [9.417, 5.629, 2.268], [11.005, 1.244, 6.318]], "Si": [[9.949, 11.374, 6.568], [7.949, 8.529, 9.474], [6.224, 1.247, 0.415], [3.195, 7.028, 7.399], [1.631, 4.717, 5.985], [2.755, 4.999, 9.724], [0.819, 3.307, 8.437], [10.489, 6.967, 9.996]], "Sr": [[2.621, 1.96, 0.213], [1.056, 9.302, 0.859], [6.007, 5.872, 8.326], [5.851, 9.475, 7.32], [6.143, 4.404, 2.319], [9.183, 6.682, 6.511], [7.04, 2.635, 6.175], [0.577, 7.564, 4.158]], "Ta": [[2.639, 0.205, 6.638], [3.825, 7.852, 3.013], [10.91, 1.22, 1.919], [9.253, 9.802, 3.506], [2.253, 5.435, 1.582], [6.015, 10.149, 2.901], [8.192, 6.9, 2.943], [4.785, 2.29, 8.812], [7.874, 0.676, 9.047], [9.138, 4.089, 8.964], [0.641, 8.975, 8.08], [2.598, 11.285, 3.556], [10.868, 2.849, 5.256], [10.659, 4.694, 1.059], [0.099, 0.285, 9.537], [5.524, 7.064, 0.237], [4.497, 9.97, 11.159], [3.578, 2.89, 3.879]]}}, "run_times": ["melt and quench on the learned potential PET-MAD-S 1.6 (with VASP's single points, to correct its pressure), 6 runs (101 to 104 atoms): 6,668 to 9,608 s each on 4 vCPUs (AMD EPYC, Intel Xeon).", "r²SCAN+rVV10 relaxation in VASP, 6 runs (101 to 104 atoms): 601 to 1,865 s each on 16 vCPUs (AMD EPYC, Intel Xeon).", "r²SCAN response to a field in VASP, 4 runs (101 to 104 atoms): 1,218 to 4,539 s each on 16 vCPUs (AMD EPYC, Intel Xeon).", "r²SCAN+rVV10 force constants in VASP, 4 runs (101 to 104 atoms): 576 to 825 s each on 16 vCPUs (AMD EPYC).", "r²SCAN+rVV10 elastic constants in VASP, 6 runs (101 to 104 atoms): 961 to 1,936 s each on 16 vCPUs (AMD EPYC, Intel Xeon).", "HSE06 levels in VASP, 4 runs (101 to 104 atoms): 282 to 322 s each on 16 vCPUs (AMD EPYC, Intel Xeon).", "r²SCAN optical spectrum in VASP, 4 runs (101 to 104 atoms): 757 to 1,254 s each on 16 vCPUs (AMD EPYC).", "r²SCAN response to a field in VASP (again, by damped steps, as the Born charges had missed their sum rule) (104 atoms): 2,985 s on 16 vCPUs (AMD EPYC)."]}